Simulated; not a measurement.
{"formula": "YScH2Cl4", "space_group": "P-6m2", "property": "orbital make-up of the electronic states", "method": {"name": "r²SCAN+rVV10, with Löwdin's projections of the states", "program": "our DFT code", "known_error": "In our tests on 61 crystals, our DFT code and VASP agreed within 0.05 eV on a centre and 1 point on a share nine times in ten, but another choice of orbitals often changes a share by 10 to 60% of itself, and typically moves a centre by 0.1 eV, or by 0.3 for an early metal's d and 0.7 for a metal's p."}, "notes": ["Our DFT code projects the states on free atoms' orbitals, made orthogonal by Löwdin's method, and our own script averages over energy, so counts and shares are approximate.", "A shell's centre is the mean energy of the middle 80% of its filled states, over all its element's atoms, and its marks are the means around their 10% and 90% points. Its count includes its share of the bonds, so a formally empty shell has one too.", "The shares of the highest filled and the lowest empty state are means over any states that are degenerate with them. Those within 0.3 eV can differ, since a flatter band nearby can outweigh that state.", "The rest of the states lies in shells that aren't named, such as most elements' outer s, or in no orbital, as between the atoms. Most metals' empty p shells aren't projected on, so their neighbours' counts and shares take in part of that weight.", "The d shells of Y and Sc are wide enough to take in part of the neighbours' states, so their weight in the filled states can be too high.", "The remaining notes are on the crystal's structure and ground state.", "The gap of a halide in r²SCAN+rVV10 is typically 25 to 35% too narrow, by our tests."], "structure": {"cell": {"a": 3.602, "c": 12.923}, "sites": [["Y", "1a", 0, 0, 0], ["Sc", "1b", 0, 0, 0.5], ["H", "1c", "1/3", "2/3", 0], ["H", "1f", "2/3", "1/3", 0.5], ["Cl", "2h", "1/3", "2/3", 0.3715], ["Cl", "2i", "2/3", "1/3", 0.1387]], "relaxed_in": "r²SCAN+rVV10", "starting_structure": "a calculated one from the Open Quantum Materials Database"}, "values": {"filled_shells": {"Y 4d": {"electrons_per_atom": 1.9, "centre_eV": null, "lower_mark_eV": null, "upper_mark_eV": -1.2}, "Sc 3d": {"electrons_per_atom": 1.6, "centre_eV": null, "lower_mark_eV": null, "upper_mark_eV": -0.6}, "H 1s": {"electrons_per_atom": 1.2, "centre_eV": -2.48, "lower_mark_eV": -4.7, "upper_mark_eV": -0.6}, "Cl 3p": {"electrons_per_atom": 5.4, "centre_eV": -2.63, "lower_mark_eV": -4.1, "upper_mark_eV": -1.5}}, "shares_within_0.3_eV_of_the_valence_band_top_percent": {"Cl 3p": 50, "H 1s": 32, "Sc 3d": 15, "the rest": 2}, "shares_within_0.3_eV_of_the_conduction_band_bottom_percent": {"Sc 3d": 84, "Cl 3p": 11, "H 1s": 1, "Y 4d": 1, "the rest": 3}, "shares_of_the_highest_filled_state_percent": {"Cl 3p": 51, "H 1s": 37, "Sc 3d": 6, "Y 4d": 1, "the rest": 5}, "shares_of_the_lowest_empty_state_percent": {"Sc 3d": 84, "Cl 3p": 14, "the rest": 1}}, "ground_state": {"method": "r²SCAN+rVV10", "program": "our DFT code", "energy_above_hull_meV_per_atom": 23, "magnetic_order": "none"}, "notes_on_the_results": {"notes": ["Part of Y 4d lies far down, among the s bands, which pull its lower mark down to −11.5 eV, and can pull its centre too, which comes out at −3.31 eV, so neither is given as a value.", "Part of Sc 3d lies far down, among the s bands, which pull its lower mark down to −8.5 eV, and can pull its centre too, which comes out at −2.49 eV, so neither is given as a value.", "Energies are from the valence-band top, and states are counted down to −12 eV, or −17 for Y 4d, Sc 3d and Cl 3p. A shell may have gaps between its marks, so its centre is a mean and needn't be a level. Weight in a distant band can pull a mark far out, and the centre too."]}, "run_times": {"this_property": ["Our DFT code, r²SCAN+rVV10 single point with density of states (8 atoms, 192 k-points, 1,620-point k-mesh for the density of states): 10 s on 16 vCPUs (Intel Xeon)."]}}